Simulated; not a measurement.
{"material": "amorphous SiO₂/largely crystalline HfO₂ with an oxide layer of 50% Dy and 50% La", "family": "dipole layers between amorphous silica and largely crystalline hafnia", "design": {"dopant": "La", "codopant": "Dy", "share": 50}, "added_cations_1e14_per_cm2": {"Dy": 3.63, "La": 3.63}, "method": "Learned potentials made this structure. NEP89 quenched the two films, and PET-MAD relaxed them, and then, with every mass set to 25 u, melted the middle of the stack at 5000 K, held it at 3200 K for 4.5 ps, cooled it to 1400 K in 9 ps and then to 100 K, and relaxed it. r²SCAN in our DFT code at 500 eV (PAW, Γ point, dipole correction) then relaxed it for up to 12 steps, towards 0.12 eV/Å. Atoms tagged 0 stayed where the potentials put them, and those tagged 2 moved as one body. The undoped stacks' and crystalline oxides' values were calculated beforehand in our DFT code, with the same PAW files. A threshold shift is the vacuum step of a blank, which is the same stack with a layer of HfO₂, less this stack's. The learned potential is poor for open 4f shells, so it melted Y in place of Dy, and only the DFT relaxation tells the two apart. There Dy is trivalent, with its 4f electrons held in the core, so their levels are left out of the gap.", "check_against_measurements": "This method missed its check: for six elements, differences between mean shifts were 0.32 V off, where 0.25 was allowed and predicting no change gives 0.44. That supports a large change's direction, and not its size. The other quantities are unchecked. Measured with Dy alone, in other stacks: about −0.25 V from a 1 nm cap, of which an unknown share reached the interface (Van Elshocht et al., Journal of Vacuum Science and Technology B 27, 209, 2009).", "limits": "There is no silicon channel, gate metal or fixed charge, and the layer was put at the interface by hand. The potentials have no explicit long-range electrostatics. PET-MAD's energies favour large dipoles more than r²SCAN's do, so it probably exaggerates differences between layers. The slab's free faces can set its gap. The melt's height is fixed by an assumed volume for each oxide, which the added thickness mostly repeats.", "note": "This is one small glass. Its step scatters from glass to glass by 0.6 to 1.2 V, depending on the layer, so only the mean of many is a prediction. A state's shares are as our DFT code divides it among the atoms, and another division would give other shares.", "caution": "Some of these results are doubtful; see the notes after them.", "zero_of_the_shifts": "The blank only adds HfO₂ to HfO₂, which should shift nothing, yet its vacuum step lies 0.26 ± 0.05 V from that of the stack with no layer, for an unknown cause. So the zero of these shifts is unsure by about that much, and those from the blank were mostly more negative than the measured ones.", "threshold_shift_of_all_cells_V": {"mean": -0.479, "standard_error": 0.073, "cells": 128, "mean_from_the_stack_with_no_layer": -0.215}, "r2SCAN": {"vacuum_step_hafnia_less_silica_eV": 0.104, "slab_gap_eV": 4.196, "highest_filled_state_shares": {"O": 0.94, "Si": 0.0, "Hf": 0.03, "La": 0.02, "Dy": 0.01}, "lowest_empty_state_shares": {"O": 0.4, "Si": 0.04, "Hf": 0.19, "La": 0.31, "Dy": 0.06}, "threshold_shift_V": -0.558, "largest_force_left_eV_per_angstrom": 0.112, "dopants": {"Dy": {"effective_coordination_number": 5.15, "oxygen_bond_angstrom": 2.255, "share_of_its_oxygens_on_Si": 0.5, "share_of_its_oxygens_on_Hf": 0.55}, "La": {"effective_coordination_number": 4.37, "oxygen_bond_angstrom": 2.374, "share_of_its_oxygens_on_Si": 0.17, "share_of_its_oxygens_on_Hf": 0.89}}, "Si_O_Si_bridges": 42, "oxygens_on_one_Si": 12, "O_O_bonds": 0}, "structure_from_the_learned_potentials": {"cell_angstrom": [10.5, 10.5, 30.0], "elements": "O O Si Si Si O O O Si O O Si O O Si O Si O Si Si O O O O O Si O Si O O O O Si O Si Si O O Si O O O O Si O O O O O O Si O O Si O O O O O O Si O Si O Si Si O O O Si Si O O O O O O O Hf O O Hf O Hf O Hf Hf O Hf O Hf Hf O O Hf O O O Hf O O O O O O Hf O O Hf O O Hf O O Hf O Hf O Hf O Hf Hf Hf O Hf O Hf O O O Hf O O O O O O O O O Hf O O Hf La O O O O Dy La O O La La O O Dy O O Dy O O Dy", "tags": "11100011100110011011101000011110000000100010011110101111001111101011100022111121112122111221121122212221122111211111211112212211121212112211111211111111111111111111", "positions_angstrom": [[6.284, 0.671, 11.139], [9.65, 1.053, 10.589], [0.241, 5.38, 11.196], [5.177, 0.056, 7.152], [10.236, 8.836, 7.538], [8.065, 0.122, 8.851], [1.181, 5.187, 12.492], [1.954, 9.767, 10.438], [5.239, 4.198, 12.559], [1.141, 4.42, 7.932], [4.697, 5.555, 5.971], [10.483, 2.293, 11.25], [8.882, 3.694, 14.598], [2.021, 5.082, 5.567], [1.091, 3.98, 6.365], [9.535, 6.442, 11.545], [6.384, 1.262, 12.671], [6.965, 6.523, 7.115], [9.162, 10.138, 9.945], [4.818, 4.089, 9.599], [1.106, 6.02, 9.938], [5.476, 10.496, 8.715], [8.064, 6.957, 9.489], [4.266, 1.364, 6.753], [8.49, 2.088, 7.122], [3.159, 6.142, 6.097], [2.283, 10.496, 5.781], [5.297, 1.058, 9.91], [10.198, 3.845, 10.823], [1.52, 1.89, 10.858], [1.824, 0.153, 14.325], [9.384, 10.019, 6.742], [2.674, 8.983, 6.295], [4.204, 9.258, 6.873], [2.622, 1.268, 6.765], [8.585, 3.684, 6.778], [8.774, 4.814, 7.959], [2.877, 6.382, 7.684], [2.294, 0.772, 9.925], [6.706, 0.15, 6.546], [2.934, 7.616, 5.413], [1.292, 8.655, 7.127], [10.212, 0.304, 18.692], [8.154, 0.487, 7.273], [1.854, 2.555, 6.187], [8.789, 9.072, 11.146], [3.238, 4.495, 9.49], [3.654, 10.079, 12.469], [5.46, 4.572, 11.005], [9.471, 7.399, 7.345], [2.305, 4.875, 13.635], [7.084, 4.106, 6.188], [7.016, 7.506, 11.99], [9.09, 2.264, 13.92], [5.407, 2.573, 9.426], [7.829, 1.92, 12.92], [10.009, 3.853, 5.932], [5.543, 4.683, 8.335], [1.532, 8.589, 12.845], [6.311, 4.782, 13.561], [8.284, 7.422, 11.037], [0.911, 8.636, 15.422], [2.694, 8.993, 11.696], [2.164, 1.002, 8.325], [2.132, 9.071, 14.361], [2.068, 5.464, 8.748], [10.354, 2.157, 12.859], [3.778, 1.07, 10.438], [2.139, 3.396, 14.284], [8.352, 6.4, 7.977], [6.032, 5.204, 6.861], [10.206, 9.215, 9.118], [9.362, 3.256, 22.942], [1.856, 10.117, 22.323], [9.877, 1.663, 21.051], [1.906, 1.568, 20.814], [3.969, 1.84, 15.279], [1.332, 6.153, 18.714], [3.299, 8.517, 22.772], [2.052, 3.176, 18.933], [7.641, 4.429, 21.019], [7.747, 7.59, 16.841], [9.941, 8.6, 24.587], [5.904, 3.691, 21.688], [1.887, 1.522, 24.248], [3.068, 1.48, 22.585], [3.674, 8.671, 19.033], [5.034, 5.691, 21.734], [7.322, 4.828, 15.295], [4.116, 3.299, 22.738], [8.674, 1.337, 22.738], [0.487, 10.416, 20.68], [9.558, 8.661, 17.49], [6.798, 4.673, 23.483], [5.93, 10.363, 21.591], [2.927, 8.068, 20.815], [9.753, 6.95, 22.701], [7.2, 7.663, 24.513], [5.924, 6.537, 23.562], [8.641, 5.661, 16.698], [9.867, 10.092, 22.447], [1.492, 3.472, 22.449], [1.968, 8.568, 24.402], [6.774, 1.887, 22.005], [0.708, 3.65, 16.446], [0.613, 6.843, 24.162], [1.71, 6.732, 22.463], [2.053, 10.012, 19.23], [5.99, 7.06, 20.408], [2.523, 5.05, 20.731], [1.879, 4.947, 24.471], [3.224, 1.326, 19.153], [4.473, 1.15, 20.73], [8.418, 7.994, 14.976], [8.261, 10.1, 18.646], [5.473, 8.935, 19.967], [8.707, 5.16, 22.703], [6.132, 0.055, 13.691], [0.567, 3.322, 20.435], [6.649, 3.542, 16.51], [0.923, 6.72, 20.552], [3.01, 5.093, 22.763], [0.499, 3.305, 24.143], [7.272, 6.776, 18.89], [8.369, 8.46, 23.108], [9.883, 1.34, 24.43], [0.987, 9.574, 17.426], [10.241, 5.116, 21.03], [2.579, 8.22, 17.346], [7.366, 10.253, 23.106], [3.529, 4.702, 18.996], [9.903, 5.131, 24.483], [0.047, 8.481, 20.296], [5.384, 8.308, 22.325], [7.424, 6.928, 21.989], [1.55, 1.039, 17.003], [3.929, 6.683, 23.823], [4.295, 10.441, 23.01], [7.705, 10.088, 20.515], [5.28, 3.987, 19.747], [2.604, 2.883, 16.393], [4.13, 2.546, 17.812], [6.15, 6.554, 15.942], [0.675, 10.19, 24.036], [7.637, 4.313, 18.704], [5.244, 2.502, 12.699], [3.63, 8.451, 14.632], [9.278, 1.078, 15.022], [4.302, 10.426, 18.122], [3.944, 6.788, 16.168], [5.739, 1.127, 16.632], [2.284, 6.015, 14.766], [3.202, 4.858, 16.955], [9.566, 9.391, 13.924], [0.577, 5.88, 16.626], [3.761, 4.735, 12.903], [4.419, 6.675, 18.836], [3.081, 1.559, 13.36], [9.758, 3.423, 18.876], [3.731, 7.813, 11.457], [9.96, 2.065, 17.171], [7.84, 1.379, 17.914], [6.911, 9.348, 17.32], [5.267, 8.556, 12.87]]}, "structure_after_r2SCAN": {"cell_angstrom": [10.5, 10.5, 30.0], "elements": "O O Si Si Si O O O Si O O Si O O Si O Si O Si Si O O O O O Si O Si O O O O Si O Si Si O O Si O O O O Si O O O O O O Si O O Si O O O O O O Si O Si O Si Si O O O Si Si O O O O O O O Hf O O Hf O Hf O Hf Hf O Hf O Hf Hf O O Hf O O O Hf O O O O O O Hf O O Hf O O Hf O O Hf O Hf O Hf O Hf Hf Hf O Hf O Hf O O O Hf O O O O O O O O O Hf O O Hf La O O O O Dy La O O La La O O Dy O O Dy O O Dy", "tags": "11100011100110011011101000011110000000100010011110101111001111101011100022111121112122111221121122212221122111211111211112212211121212112211111211111111111111111111", "positions_angstrom": [[6.287, 0.673, 11.097], [9.617, 1.009, 10.6], [0.179, 5.33, 11.124], [5.177, 0.056, 7.152], [10.236, 8.836, 7.538], [8.065, 0.122, 8.851], [1.043, 5.092, 12.45], [2.059, 9.681, 10.364], [5.115, 4.097, 12.498], [1.141, 4.42, 7.932], [4.697, 5.555, 5.971], [10.449, 2.27, 11.203], [8.78, 3.809, 14.396], [2.021, 5.082, 5.567], [1.091, 3.98, 6.365], [9.472, 6.376, 11.469], [6.358, 1.222, 12.638], [6.965, 6.523, 7.115], [9.138, 10.106, 9.948], [4.795, 4.051, 9.562], [1.092, 6.015, 9.922], [5.476, 10.496, 8.715], [8.018, 6.974, 9.459], [4.266, 1.364, 6.753], [8.49, 2.088, 7.122], [3.159, 6.142, 6.097], [2.283, 10.496, 5.781], [5.275, 1.055, 9.903], [10.18, 3.795, 10.685], [1.484, 1.8, 10.858], [1.628, 0.064, 14.054], [9.384, 10.019, 6.742], [2.674, 8.983, 6.295], [4.204, 9.258, 6.873], [2.622, 1.268, 6.765], [8.585, 3.684, 6.778], [8.774, 4.814, 7.959], [2.877, 6.382, 7.684], [2.306, 0.72, 9.92], [6.706, 0.15, 6.546], [2.934, 7.616, 5.413], [1.292, 8.655, 7.127], [10.043, 0.143, 18.61], [8.154, 0.487, 7.273], [1.854, 2.555, 6.187], [8.744, 9.033, 11.124], [3.223, 4.478, 9.465], [3.693, 9.985, 12.44], [5.458, 4.468, 10.97], [9.471, 7.399, 7.345], [2.2, 4.752, 13.539], [7.084, 4.106, 6.188], [6.987, 7.453, 11.983], [9.017, 2.338, 13.832], [5.346, 2.536, 9.324], [7.776, 1.947, 12.83], [10.009, 3.853, 5.932], [5.543, 4.683, 8.335], [1.57, 8.426, 12.71], [6.063, 4.806, 13.532], [8.237, 7.385, 11.018], [0.76, 8.597, 15.291], [2.769, 8.88, 11.64], [2.164, 1.002, 8.325], [2.001, 8.995, 14.238], [2.068, 5.464, 8.748], [10.303, 2.214, 12.808], [3.765, 1.085, 10.471], [2.031, 3.294, 14.222], [8.352, 6.4, 7.977], [6.032, 5.204, 6.861], [10.206, 9.215, 9.118], [9.161, 3.056, 22.832], [1.655, 9.917, 22.213], [9.712, 1.483, 20.956], [1.732, 1.387, 20.694], [3.783, 1.624, 15.162], [1.136, 5.901, 18.616], [3.098, 8.317, 22.662], [1.873, 2.968, 18.79], [7.439, 4.224, 20.905], [7.565, 7.486, 16.772], [9.74, 8.401, 24.477], [5.7, 3.488, 21.58], [1.686, 1.322, 24.138], [2.867, 1.28, 22.475], [3.484, 8.492, 18.934], [4.828, 5.494, 21.634], [7.168, 4.76, 15.207], [3.915, 3.099, 22.628], [8.472, 1.138, 22.628], [0.305, 10.235, 20.587], [9.371, 8.535, 17.368], [6.596, 4.473, 23.373], [5.729, 10.176, 21.505], [2.749, 7.859, 20.703], [9.552, 6.751, 22.591], [6.998, 7.464, 24.403], [5.723, 6.337, 23.452], [8.479, 5.583, 16.6], [9.666, 9.892, 22.337], [1.29, 3.273, 22.339], [1.767, 8.368, 24.292], [6.574, 1.693, 21.919], [0.533, 3.451, 16.315], [0.412, 6.643, 24.052], [1.509, 6.532, 22.353], [1.888, 9.841, 19.139], [5.777, 6.873, 20.312], [2.319, 4.837, 20.613], [1.678, 4.748, 24.361], [3.071, 1.142, 19.05], [4.301, 0.983, 20.628], [8.157, 8.018, 14.884], [8.078, 9.982, 18.561], [5.276, 8.752, 19.868], [8.505, 4.96, 22.593], [6.184, -0.006, 13.653], [0.403, 3.144, 20.327], [6.538, 3.405, 16.356], [0.726, 6.519, 20.444], [2.809, 4.893, 22.653], [0.298, 3.105, 24.033], [7.073, 6.621, 18.793], [8.168, 8.26, 22.998], [9.682, 1.14, 24.32], [0.811, 9.398, 17.341], [10.046, 4.925, 20.928], [2.349, 7.998, 17.274], [7.165, 10.054, 22.996], [3.324, 4.527, 18.876], [9.702, 4.931, 24.373], [-0.119, 8.293, 20.151], [5.182, 8.108, 22.215], [7.22, 6.738, 21.871], [1.371, 0.828, 16.862], [3.728, 6.484, 23.713], [4.093, 10.241, 22.9], [7.518, 9.946, 20.416], [5.078, 3.825, 19.634], [2.438, 2.692, 16.283], [3.966, 2.366, 17.69], [5.984, 6.469, 15.847], [0.474, 9.99, 23.926], [7.474, 4.156, 18.609], [5.183, 2.416, 12.697], [3.494, 8.414, 14.636], [9.146, 1.162, 14.949], [4.106, 10.24, 17.996], [3.776, 6.654, 16.11], [5.576, 0.963, 16.518], [2.234, 5.913, 14.642], [3.011, 4.682, 16.83], [9.356, 9.421, 13.904], [0.426, 5.662, 16.519], [3.573, 4.512, 12.686], [4.218, 6.49, 18.708], [2.963, 1.481, 13.215], [9.589, 3.27, 18.772], [3.848, 7.727, 11.434], [9.814, 1.882, 17.119], [7.665, 1.25, 17.826], [6.716, 9.232, 17.258], [5.266, 8.449, 12.97]]}, "notes_on_the_results": {"known_limit": "Where our DFT code holds a lanthanide's 4f shell in the core, it uses pslibrary's PAW files with an added f projector. That projector was set by agreement with VASP, so a repeat in VASP isn't wholly independent. "}, "run_times": ["melt and quench of 2 cells with the learned potential PET-MAD, 64 runs (164 atoms): 2,774 to 5,912 s each on 4 vCPUs (AMD EPYC, Intel Xeon).", "r²SCAN relaxation in our DFT code, 128 runs (164 atoms): 111 to 2,070 s each on 16 vCPUs (AMD EPYC, Intel Xeon).", "HSE06 single point in our DFT code, 4 runs (164 atoms): 469 to 1,177 s each on 16 vCPUs (AMD EPYC, Intel Xeon)."]}